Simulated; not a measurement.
{"formula": "PdAl", "space_group": "Pm-3m", "property": "formation and cohesive energy", "units": {"formation energy": "eV per atom", "cohesive energy": "eV per atom"}, "notes": ["These energies are for 0 K, without zero-point motion, and without spin–orbit coupling unless their method names it.", "The starting structure is a calculated one from the Materials Project, with 2 atoms in the primitive cell.", "A method without structure_from relaxed the crystal itself. Its time sums all of its runs on this crystal, with any search of magnetic orders. A method with structure_from starts from that ground state, whose runs its time leaves out, and so does one with relaxed_again_from, which then relaxes the crystal by its own method. Runs on elements and free atoms, which many crystals share, are mostly left out too. Machines differ, so like runs' times can differ severalfold. K-points are counted before symmetry."], "calculated": {"learned potentials": [{"method": "MACE-MPA-0 (a learned potential that was trained on PBE), at its own relaxed structure and not DFT's", "program": "UPET 0.3.1; MACE 0.3.16; ASE 3.30", "values": {"formation energy": -0.877}, "vCPU_hours": 0.42, "longest_run": "The learned potentials MACE-MPA-0, PET-MAD, PET-OMat and PET-OMATPES, relaxation in each (5 atoms): 41 s on 4 vCPUs (AMD EPYC)", "time_is_shared_with": ["PET-MAD", "PET-OMATPES", "PET-OMat"]}, {"method": "PET-MAD (a learned potential that was trained on r²SCAN), at its own relaxed structure and not DFT's", "program": "UPET 0.3.1; MACE 0.3.16; ASE 3.30", "values": {"formation energy": -0.897}, "vCPU_hours": 0.42, "longest_run": "The learned potentials MACE-MPA-0, PET-MAD, PET-OMat and PET-OMATPES, relaxation in each (5 atoms): 41 s on 4 vCPUs (AMD EPYC)", "time_is_shared_with": ["PET-OMATPES", "PET-OMat", "MACE-MPA-0"]}, {"method": "PET-OMat (a learned potential that was trained on PBE), at its own relaxed structure and not DFT's", "program": "UPET 0.3.1; MACE 0.3.16; ASE 3.30", "values": {"formation energy": -0.871}, "vCPU_hours": 0.42, "longest_run": "The learned potentials MACE-MPA-0, PET-MAD, PET-OMat and PET-OMATPES, relaxation in each (5 atoms): 41 s on 4 vCPUs (AMD EPYC)", "time_is_shared_with": ["PET-MAD", "PET-OMATPES", "MACE-MPA-0"]}, {"method": "PET-OMATPES (a learned potential that was trained on r²SCAN), at its own relaxed structure and not DFT's", "program": "UPET 0.3.1; MACE 0.3.16; ASE 3.30", "values": {"formation energy": -0.901}, "vCPU_hours": 0.42, "longest_run": "The learned potentials MACE-MPA-0, PET-MAD, PET-OMat and PET-OMATPES, relaxation in each (5 atoms): 41 s on 4 vCPUs (AMD EPYC)", "time_is_shared_with": ["PET-MAD", "PET-OMat", "MACE-MPA-0"]}], "the local density approximation": [{"method": "LDA", "program": "our DFT code", "notes": ["Its PAW files were made for PBE, and in tests two programs' LDA formation energies typically differed by 0.01 eV per atom, and by 0.02 in oxides."], "values": {"formation energy": -0.919}, "vCPU_hours": 0.05, "longest_run": "Our DFT code, LDA relaxation (2 atoms, 8,788 k-points, 2 steps): 10 s on 4 vCPUs (Intel Xeon)"}], "GGAs": [{"method": "AM05", "program": "VASP 6.6.1", "values": {"formation energy": -0.901}}, {"method": "BLYP", "program": "our DFT code", "notes": ["Its formation energy is from fcc Pd (space group Fm-3m, ferromagnetic in BLYP, unlike the real metal) and fcc Al (space group Fm-3m)."], "values": {"formation energy": -0.827}, "vCPU_hours": 0.056, "longest_run": "Our DFT code, BLYP relaxation (2 atoms, 6,750 k-points, 4 steps): 11 s on 4 vCPUs (Intel Xeon)"}, {"method": "PBE", "program": "VASP 6.6.1", "notes": ["Its formation energy is from fcc Pd (space group Fm-3m, ferromagnetic in PBE, unlike the real metal) and fcc Al (space group Fm-3m)."], "values": {"formation energy": -0.868}}, {"method": "PBE", "program": "our DFT code", "values": {"formation energy": -0.864}, "vCPU_hours": 0.044, "longest_run": "Our DFT code, PBE relaxation (2 atoms, 3,456 k-points, 5 steps): 9 s on 4 vCPUs (Intel Xeon)"}, {"method": "PBEsol", "program": "our DFT code", "values": {"formation energy": -0.896}, "vCPU_hours": 0.046, "longest_run": "Our DFT code, PBEsol relaxation (2 atoms, 3,456 k-points, 5 steps): 9 s on 4 vCPUs (Intel Xeon)"}, {"method": "PBEsol", "program": "VASP 6.6.1", "values": {"formation energy": -0.902}, "notes_on_the_results": {"notes": ["Its formation energy is from fcc Pd (space group Fm-3m, ferromagnetic in PBEsol, unlike the real metal) and fcc Al (space group Fm-3m)."]}}, {"method": "revPBE", "program": "our DFT code", "values": {"formation energy": -0.852}, "vCPU_hours": 0.05, "longest_run": "Our DFT code, revPBE relaxation (2 atoms, 6,750 k-points, 4 steps): 11 s on 4 vCPUs (Intel Xeon)", "notes_on_the_results": {"notes": ["Its formation energy is from fcc Pd (space group Fm-3m, ferromagnetic in revPBE, unlike the real metal) and fcc Al (space group Fm-3m)."]}}, {"method": "RPBE", "program": "our DFT code", "notes": ["Its formation energy is from fcc Pd (space group Fm-3m, ferromagnetic in RPBE, unlike the real metal) and fcc Al (space group Fm-3m)."], "values": {"formation energy": -0.846}, "vCPU_hours": 0.038, "longest_run": "Our DFT code, RPBE relaxation (2 atoms, 3,456 k-points, 4 steps): 7 s on 4 vCPUs (Intel Xeon)"}], "GGAs with dispersion forces": [{"method": "BEEF-vdW", "program": "VASP 6.6.1", "values": {"formation energy": -0.831}, "notes_on_the_results": {"notes": ["Its formation energy is from fcc Pd (space group Fm-3m, ferromagnetic in BEEF-vdW, unlike the real metal) and fcc Al (space group Fm-3m)."]}}, {"method": "optB86b-vdW", "program": "VASP 6.6.1", "values": {"formation energy": -0.87}, "notes_on_the_results": {"notes": ["Its formation energy is from fcc Pd (space group Fm-3m, ferromagnetic in optB86b-vdW, unlike the real metal) and fcc Al (space group Fm-3m)."]}}, {"method": "optB88-vdW", "program": "VASP 6.6.1", "values": {"formation energy": -0.858}, "notes_on_the_results": {"notes": ["Its formation energy is from fcc Pd (space group Fm-3m, ferromagnetic in optB88-vdW, unlike the real metal) and fcc Al (space group Fm-3m)."]}}, {"method": "PBE+D3", "program": "our DFT code", "values": {"formation energy": -0.89}, "vCPU_hours": 0.044, "longest_run": "Our DFT code, PBE+D3 relaxation (2 atoms, 3,456 k-points, 5 steps): 8 s on 4 vCPUs (Intel Xeon)"}, {"method": "rev-vdW-DF2", "program": "VASP 6.6.1", "values": {"formation energy": -0.873}, "notes_on_the_results": {"notes": ["Its formation energy is from fcc Pd (space group Fm-3m, ferromagnetic in rev-vdW-DF2, unlike the real metal) and fcc Al (space group Fm-3m)."]}}, {"method": "revPBE+D3", "program": "our DFT code", "values": {"formation energy": -0.904}, "vCPU_hours": 0.046, "longest_run": "Our DFT code, revPBE+D3 relaxation (2 atoms, 3,456 k-points, 5 steps): 9 s on 4 vCPUs (Intel Xeon)"}, {"method": "rVV10", "program": "VASP 6.6.1", "values": {"formation energy": -0.819}, "notes_on_the_results": {"notes": ["Its formation energy is from fcc Pd (space group Fm-3m, ferromagnetic in rVV10, unlike the real metal) and fcc Al (space group Fm-3m)."]}}, {"method": "vdW-DF-cx", "program": "VASP 6.6.1", "values": {"formation energy": -0.881}}, {"method": "vdW-DF2", "program": "VASP 6.6.1", "values": {"formation energy": -0.764}, "notes_on_the_results": {"notes": ["Its formation energy is from fcc Pd (space group Fm-3m, ferromagnetic in vdW-DF2, unlike the real metal) and fcc Al (space group Fm-3m)."]}}, {"method": "vdW-DF3-opt2", "program": "VASP 6.6.1", "values": {"formation energy": -0.876}, "notes_on_the_results": {"notes": ["Its formation energy is from fcc Pd (space group Fm-3m, ferromagnetic in vdW-DF3-opt2, unlike the real metal) and fcc Al (space group Fm-3m)."]}}, {"method": "BEEF-vdW, with its ensemble's spread", "program": "VASP 6.6.1", "relaxed_again_from": "r²SCAN", "uncertainty_of_the_calculation": {"formation energy": 0.09}, "values": {"formation energy": -0.831}}], "meta-GGAs": [{"method": "LAK", "program": "VASP 6.6.1", "notes": ["Its formation energy is from fcc Pd (space group Fm-3m, ferromagnetic in LAK, unlike the real metal) and fcc Al (space group Fm-3m)."], "values": {"formation energy": -0.749}}, {"method": "MS2", "program": "VASP 6.6.1", "values": {"formation energy": -0.904}, "notes_on_the_results": {"notes": ["Its formation energy is from fcc Pd (space group Fm-3m, ferromagnetic in MS2, unlike the real metal) and fcc Al (space group Fm-3m)."]}}, {"method": "OFR2", "program": "VASP 6.6.1", "notes": ["In our tests this functional took one or more elements, which it isn't run on, to energies that seem too low by over 0.1 eV per atom. A compound could do the same."], "values": {"formation energy": -0.861}, "notes_on_the_results": {"notes": ["Its formation energy is from fcc Pd (space group Fm-3m, ferromagnetic in OFR2, unlike the real metal) and fcc Al (space group Fm-3m)."]}}, {"method": "revTPSS", "program": "VASP 6.6.1", "notes": ["In our tests this functional took one or more elements, which it isn't run on, to energies that seem too low by over 0.1 eV per atom. A compound could do the same."], "values": {"formation energy": -0.878}, "notes_on_the_results": {"notes": ["Its formation energy is from fcc Pd (space group Fm-3m, ferromagnetic in revTPSS, unlike the real metal) and fcc Al (space group Fm-3m)."]}}, {"method": "r²SCAN", "program": "our DFT code", "values": {"formation energy": -0.892, "cohesive energy": 4.74}, "vCPU_hours": 0.038, "longest_run": "Our DFT code, r²SCAN relaxation (2 atoms, 8,788 k-points, 5 steps): 9 s on 4 vCPUs (Intel Xeon Platinum 8375C)", "notes_on_the_results": {"notes": ["Its formation energy is from fcc Pd (space group Fm-3m, ferromagnetic in r²SCAN, unlike the real metal; the moments lower it by about 10 meV per atom) and fcc Al (space group Fm-3m)."]}}, {"method": "r²SCAN", "program": "VASP 6.6.1", "values": {"formation energy": -0.894, "cohesive energy": 4.74}, "notes_on_the_results": {"notes": ["Its formation energy is from fcc Pd (space group Fm-3m, ferromagnetic in r²SCAN, unlike the real metal; the moments lower it by about 10 meV per atom) and fcc Al (space group Fm-3m)."]}}, {"method": "r²SCAN", "program": "ABINIT 10.8.3", "values": {"formation energy": -0.877}, "notes_on_the_results": {"notes": ["Its formation energy is from fcc Pd (space group Fm-3m, ferromagnetic in r²SCAN, unlike the real metal; the moments lower it by about 10 meV per atom) and fcc Al (space group Fm-3m)."]}}, {"method": "r²SCAN+D3", "program": "our DFT code", "values": {"formation energy": -0.904}, "vCPU_hours": 0.052, "longest_run": "Our DFT code, r²SCAN+D3 relaxation (2 atoms, 3,456 k-points, 6 steps): 10 s on 4 vCPUs (Intel Xeon)", "notes_on_the_results": {"notes": ["Its formation energy is from fcc Pd (space group Fm-3m, ferromagnetic in r²SCAN+D3, unlike the real metal; the moments lower it by about 10 meV per atom) and fcc Al (space group Fm-3m)."]}}, {"method": "r²SCAN+D4", "program": "our DFT code", "values": {"formation energy": -0.904}, "vCPU_hours": 0.044, "longest_run": "Our DFT code, r²SCAN+D4 relaxation (2 atoms, 3,456 k-points, 5 steps): 8 s on 4 vCPUs (Intel Xeon)", "notes_on_the_results": {"notes": ["Its formation energy is from fcc Pd (space group Fm-3m, ferromagnetic in r²SCAN+D4, unlike the real metal; the moments lower it by about 10 meV per atom) and fcc Al (space group Fm-3m)."]}}, {"method": "r²SCAN+rVV10", "program": "our DFT code", "values": {"formation energy": -0.886, "cohesive energy": 4.98}, "vCPU_hours": 0.059, "longest_run": "Our DFT code, r²SCAN+rVV10 relaxation (2 atoms, 8,788 k-points, 4 steps): 12 s on 4 vCPUs (Intel Xeon)", "notes_on_the_results": {"notes": ["Its formation energy is from fcc Pd (space group Fm-3m, ferromagnetic in r²SCAN+rVV10, unlike the real metal; the moments lower it by about 10 meV per atom) and fcc Al (space group Fm-3m)."]}}, {"method": "r²SCAN-L", "program": "VASP 6.6.1", "notes": ["In our tests this functional took one or more elements, which it isn't run on, to energies that seem too low by over 0.1 eV per atom. A compound could do the same."], "values": {"formation energy": -0.812}, "notes_on_the_results": {"notes": ["Its formation energy is from fcc Pd (space group Fm-3m, ferromagnetic in r²SCAN-L, unlike the real metal) and fcc Al (space group Fm-3m)."]}}, {"method": "SCAN", "program": "VASP 6.6.1", "notes": ["Its formation energy is from fcc Pd (space group Fm-3m, ferromagnetic in SCAN, unlike the real metal) and fcc Al (space group Fm-3m)."], "values": {"formation energy": -1.035}}], "hybrid functionals": [{"method": "B3LYP", "program": "our DFT code", "values": {"formation energy": -0.983}, "vCPU_hours": 1.4, "longest_run": "Our DFT code, B3LYP relaxation (2 atoms, 1,458 k-points, 4 steps): 2.5 min on 16 vCPUs (Intel Xeon)", "notes_on_the_results": {"notes": ["Its formation energy is from fcc Pd (space group Fm-3m, ferromagnetic in the lowest state that our search found in B3LYP, unlike the real metal) and fcc Al (space group Fm-3m)."]}}, {"method": "HSE06", "program": "our DFT code", "notes": ["Its formation energy is from fcc Pd (space group Fm-3m, ferromagnetic in the lowest state that our search found in HSE06, unlike the real metal; the moments lower it by about 50 meV per atom) and fcc Al (space group Fm-3m)."], "values": {"formation energy": -1.019}, "vCPU_hours": 1.6, "longest_run": "Our DFT code, HSE06 relaxation (2 atoms, 1,458 k-points, 3 steps): 2.4 min on 16 vCPUs (AMD EPYC)"}, {"method": "HSE06", "program": "VASP 6.6.1", "notes": ["Its formation energy is from fcc Pd (space group Fm-3m, ferromagnetic in the lowest state that our search found in HSE06, unlike the real metal; the moments lower it by about 50 meV per atom) and fcc Al (space group Fm-3m)."], "values": {"formation energy": -1.02}}, {"method": "HSE06+D3", "program": "our DFT code", "values": {"formation energy": -1.057}, "vCPU_hours": 1.6, "longest_run": "Our DFT code, HSE06+D3 relaxation (2 atoms, 1,458 k-points, 5 steps): 3.1 min on 16 vCPUs (Intel Xeon)", "notes_on_the_results": {"notes": ["Its formation energy is from fcc Pd (space group Fm-3m, ferromagnetic in the lowest state that our search found in HSE06+D3, unlike the real metal; the moments lower it by about 50 meV per atom) and fcc Al (space group Fm-3m)."]}}, {"method": "HSEsol", "program": "our DFT code", "values": {"formation energy": -1.046}, "vCPU_hours": 1.2, "longest_run": "Our DFT code, HSEsol relaxation (2 atoms, 1,458 k-points, 4 steps): 2.0 min on 16 vCPUs (Intel Xeon)", "notes_on_the_results": {"notes": ["Its formation energy is from fcc Pd (space group Fm-3m, ferromagnetic in the lowest state that our search found in HSEsol, unlike the real metal) and fcc Al (space group Fm-3m)."]}}, {"method": "PBE0", "program": "our DFT code", "values": {"formation energy": -1.043}, "vCPU_hours": 0.68, "longest_run": "Our DFT code, PBE0 single point (2 atoms, 1,458 k-points, spin-polarised): 46 s on 16 vCPUs (AMD EPYC)", "notes_on_the_results": {"notes": ["Its formation energy is from fcc Pd (space group Fm-3m, ferromagnetic in the lowest state that our search found in PBE0, unlike the real metal) and fcc Al (space group Fm-3m)."]}}, {"method": "r²SCAN0", "program": "our DFT code", "values": {"formation energy": -1.075}, "vCPU_hours": 2.4, "longest_run": "Our DFT code, r²SCAN0 relaxation (2 atoms, 1,458 k-points, 4 steps): 2.6 min on 16 vCPUs (AMD EPYC)", "notes_on_the_results": {"notes": ["Its formation energy is from fcc Pd (space group Fm-3m, ferromagnetic in the lowest state that our search found in r²SCAN0, unlike the real metal) and fcc Al (space group Fm-3m)."]}}, {"method": "r²SCANh", "program": "our DFT code", "values": {"formation energy": -0.968}, "vCPU_hours": 1.3, "longest_run": "Our DFT code, r²SCANh single point (2 atoms, 1,458 k-points, spin-polarised): 95 s on 16 vCPUs (Intel Xeon)", "notes_on_the_results": {"notes": ["Its formation energy is from fcc Pd (space group Fm-3m, ferromagnetic in the lowest state that our search found in r²SCANh, unlike the real metal) and fcc Al (space group Fm-3m)."]}}], "the RPA": [{"method": "RPA", "program": "VASP 6.6.1", "structure_from": "r²SCAN", "uncertainty_of_the_calculation": {"formation energy": 0.03, "cohesive energy": 0.07}, "notes": ["The RPA's orbitals, r²SCAN's and not PBEsol's, were chosen here partly because they matched measured energies and volumes slightly better, in tests that may have included this crystal."], "values": {"formation energy": -0.89, "cohesive energy": 4.29}}]}, "without_a_value": [{"methods": ["AFQMC on cohesion, on r²SCAN in our DFT code"], "why": "Our set-up doesn't run it: This set-up of AFQMC has no energy for a free atom of Pd."}, {"methods": ["diffusion Monte Carlo on cohesion, on r²SCAN in our DFT code"], "why": "Our set-up doesn't run it: As it's set up here, diffusion Monte Carlo takes only an insulator without moments, and this crystal isn't one."}]}